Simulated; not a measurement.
{"formula": "Ba2HfTe2S2", "space_group": "I4/mmm", "property": "electric field gradients and quadrupole couplings", "method": {"name": "r²SCAN+rVV10", "program": "dft", "known_error": "In our tests on 74 crystals, 83 quadrupole couplings of various elements lay typically 10% from the measured ones, and within 25% four times in five, though small ones can be far off."}, "notes": ["The gradients are for atoms at rest. Vzz is the tensor's principal value of largest size. A coupling is the size of eQVzz/h, for the isotope's tabulated quadrupole moment Q (Stone, IAEA, INDC(NDS)-0833, 2021).", "Spin–orbit coupling is left out, which can move the gradients at and beside Hf and Te. In our tests it moved some heavy elements' by next to nothing, and Bi's in Bi₂Se₃ by over half.", "The remaining notes are on the crystal's structure and ground state.", "The ground state's two gaps alone don't show whether spin–orbit coupling has inverted the bands.", "With spin–orbit coupling a gap in r²SCAN+rVV10 is usually too narrow, unless the bands are inverted, so it needn't be nearer the real one than the gap without."], "caution": "The crystal's structure or ground state is in some doubt; see the notes after the results.", "structure": {"cell": {"a": 4.995, "c": 17.385}, "sites": [["Ba", "4e", 0, 0, 0.3689], ["Hf", "2a", 0, 0, 0], ["Te", "4e", 0, 0, 0.1674], ["S", "4c", 0, 0.5, 0]], "relaxed_in": "r²SCAN+rVV10", "starting_structure": "a guess, made by putting other elements into another crystal's structure, and relaxing or resizing it with learned potentials"}, "values": {"sites": {"Ba": {"Vzz_1e21_V_per_m2": 1.7, "asymmetry": 0.0, "isotope": "137Ba", "quadrupole_coupling_size_MHz": 9.71, "highest_NQR_line_MHz": 4.85}, "Hf": {"Vzz_1e21_V_per_m2": 8.76, "asymmetry": 0.0, "isotope": "177Hf", "quadrupole_coupling_size_MHz": 714, "highest_NQR_line_MHz": 153}, "Te": {"Vzz_1e21_V_per_m2": 7.0, "asymmetry": 0.0}, "S": {"Vzz_1e21_V_per_m2": 1.23, "asymmetry": 0.04, "Vzz_axis": "at right angles to c (towards a neighbouring Hf)", "isotope": "33S", "quadrupole_coupling_size_MHz": 2.06, "highest_NQR_line_MHz": 1.03}}}, "ground_state": {"method": "r²SCAN+rVV10", "program": "dft", "energy_above_hull_meV_per_atom": 0, "magnetic_order": "none"}, "notes_on_the_results": {"notes": ["Among the atoms of S, Vzz lies along 2 different directions.", "By Löwdin's projections, S's p orbital along the axis of Vzz holds 1.55 electrons, and the two across it 1.60 each on average. These counts move charge from anions to cations, so they compare only between sites with like neighbours, and to about 0.03 electron. In our tests an imbalance of under 0.2 electron followed the gradient poorly.", "The remaining notes are on the crystal's structure and ground state.", "In r²SCAN+rVV10, a gap as narrow as this crystal's is often half the real one, or less."]}, "run_times": {"this_property": ["r²SCAN+rVV10 single point with electric field gradients (7 atoms, 243 k-points): 16 s on 4 vCPUs (AMD EPYC).", "r²SCAN+rVV10 single point (7 atoms, 243 k-points): 19 s on 4 vCPUs (AMD EPYC).", "Together these used 2.3 vCPU-minutes."]}}